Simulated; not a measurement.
{"formula": "Ru2Si3", "space_group": "Pbcn", "property": "relaxed structure and ground state", "method": {"name": "MS2", "program": "VASP 6.6.1", "in_general": "The crystal is relaxed with density functional theory in VASP, a plane-wave PAW code, using MS2, a meta-GGA functional, with spin. DFT starts from a learned potential's guess (PET-MAD or PET-OMat) where that lies near the starting structure, and from the starting structure too where the guess goes far. A few collinear magnetic orders are tried wherever a moment survives, and the relaxation keeps the starting symmetry unless such an order lowers it. All this is at 0 K, for perfectly ordered crystals, without zero-point energy, spin–orbit coupling, a Hubbard U or long-range dispersion forces. VASP gives the energies, forces and stresses, and our own optimiser moves the atoms and the cell, with the stress corrected for the finite cutoff. In our tests, runs on one structure settled in states up to 0.17 eV per atom apart, and volumes were up to 8% too small."}, "values": {"volume_Å3_per_atom": 13.64, "density_g_per_cm3": 6.97, "formation_energy_eV_per_atom": -0.497, "band_gap_eV": 0.75, "least_direct_gap_eV": 0.75, "magnetic_order": "none"}, "structure": {"cell": {"a": 11.024, "b": 8.963, "c": 5.521}, "sites": [["Ru", "4c", 0, 0.0404, 0.25], ["Ru", "4c", 0, 0.5757, 0.25], ["Ru", "8d", 0.2459, 0.1874, 0.2359], ["Si", "8d", 0.0736, 0.2059, 0.9426], ["Si", "8d", 0.1291, 0.3909, 0.3933], ["Si", "8d", 0.1812, 0.0626, 0.5881]], "relaxed_in": "MS2", "starting_structure": "a calculated one from the Materials Project", "before_relaxation": {"space_group": "Pbcn", "cell": {"a": 11.091, "b": 8.951, "c": 5.543}, "sites": [["Ru", "4c", 0, 0.0399, 0.25], ["Ru", "4c", 0, 0.5762, 0.25], ["Ru", "8d", 0.2456, 0.1878, 0.2369], ["Si", "8d", 0.0741, 0.2056, 0.9418], ["Si", "8d", 0.1321, 0.3962, 0.3963], ["Si", "8d", 0.1797, 0.0628, 0.5868]]}}, "notes_on_the_results": {"notes": ["Relaxed Ru₂Si₃: space group Pbcn, 40 atoms in the primitive cell, 13.64 Å³ per atom, 6.97 g/cm³", "Neighbours: Ru1 has 8 Si at 2.38 to 2.74 Å and 4 Ru (2 at 2.85 and 2 at 3.01 Å). Ru2 has 6 Si (2 at 2.32, 2 at 2.37 and 2 at 2.45 Å) and 4 Ru (2 at 2.98 and 2 at 3.08 Å). Ru3 has 7 Si at 2.35 to 2.52 Å and 4 Ru (3 at 2.98 and 1 at 3.01 Å). Si1 has 5 Ru at 2.37 to 2.58 Å and 3 Si (1 at 2.62, 1 at 2.67 and 1 at 2.80 Å). Si2 has 4 Ru at 2.32 to 2.45 Å and 2 Si at 2.72 and 2.81 Å. Si3 has 5 Ru at 2.35 to 2.74 Å and 4 Si at 2.62 to 2.81 Å.", "Formation energy: −0.497 eV per atom, from hcp Ru (space group P6_3/mmc) and Si (space group Fd-3m).", "Magnetism: no moments survive from a start with parallel spins.", "Band gap (MS2): 0.75 eV, direct, at Γ."]}, "run_times": {"this_calculation": ["The learned potential PET-MAD, first guess at the structure, which DFT may not use (40 atoms): 13 s on 4 vCPUs (AMD EPYC).", "VASP, MS2 single point (40 atoms, 8 k-points, spin-polarised, light settings): 22 min on 4 vCPUs (AMD EPYC).", "VASP, MS2 single point, 2 runs (40 atoms): 7.8 min (54 k-points) and 11 min (64 k-points) on 16 vCPUs (AMD EPYC).", "The learned potential PET-OMat, finite-difference Hessian to precondition DFT's relaxation (40 atoms): 16 s on 4 vCPUs (AMD EPYC).", "VASP, MS2 relaxation (40 atoms, 24 k-points, 5 steps): 17 min on 16 vCPUs (AMD EPYC).", "VASP, MS2 single point with band energies (40 atoms, 54 k-points, bands at 73 k-points): 62 min on 16 vCPUs (AMD EPYC).", "Together these used 28 vCPU-hours."]}}